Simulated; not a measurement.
{"formula": "ScGeSbO6", "space_group": "P4_2nm", "property": "point defect", "of": {"defect": "Zr on Sc's site"}, "method": {"name": "r²SCAN supercell at one k-point, searched from several starting structures in PBEsol, corrected for its size, and set against HSE06's band edges", "program": "VASP 6.6.1, with our DFT code for the band edges and the permittivity, and pydefect 0.10.1 for the correction"}, "notes": ["Charges from +1 to −1 were calculated, in a supercell of 90 atoms whose images lie 10.3 Å apart. There, at one mean-value k-point, away from Γ, VASP relaxed eleven defect structures with PBEsol, and then, with r²SCAN, the best at each charge that the defect held. A relaxation stops, often at its first step in the second functional, once it is predicted to gain under 4 meV more in the first or 8 meV in the second, and that gain is counted. One that runs out of steps may have up to 50 meV left. The size correction (after Kumagai and Oba) uses a static permittivity of 12.4 to 14.9 by axis.", "Where Zr has a partly filled d or f shell, its levels are less sure, since r²SCAN misplaces such a shell.", "The remaining notes are on the crystal's structure and ground state.", "The gap in r²SCAN is typically 20 to 30% too narrow, by our tests."], "caution": "Some of these results are doubtful; see the notes after them.", "values": {"host_band_gap_eV": 3.79, "stable_charges": [1, 0], "further_charges_may_be_stable": true, "transition_levels": [{"charges": "+1/0", "above_valence_band_eV": null, "below_conduction_band_eV": null}], "formation_energy_with_fermi_level_at_valence_band_top_eV": {"+1": -1.93, "0": null, "-1": 5.35}, "formation_energy_with_fermi_level_in_mid_gap_eV": -0.04, "growth_for_these_energies": {"favours_the_defect": "most", "chemical_potentials_from_elements_at_0_K_eV": {"Zr": -9.15, "Sc": -8.64}, "in_equilibrium_with": ["the phases into which the crystal would decompose, in its place", "solid GeO₂ from the Materials Project", "solid ScSbO₄ from OQMD", "solid SbO₂ from the Materials Project", "solid ZrGeO₄ from the Materials Project"]}, "unpaired_electrons": {"+1": 0, "0": 1}}, "structure": {"cell": {"a": 4.631, "c": 9.16}, "sites": [["Sc", "2a", 0, 0, 0], ["Ge", "2a", 0, 0, 0.332], ["Sb", "2a", 0, 0, 0.6668], ["O", "4c", 0.184, 0.184, 0.4934], ["O", "4c", 0.1955, 0.1955, 0.1784], ["O", "4c", 0.2069, 0.2069, 0.8257]], "relaxed_in": "r²SCAN", "starting_structure": "a calculated one from the Alexandria database"}, "ground_state": {"method": "r²SCAN", "program": "our DFT code", "energy_above_hull_meV_per_atom": 48, "magnetic_order": "none"}, "notes_on_the_results": {"notes": ["Aligned by the mean electrostatic potential, HSE06's valence-band top lies 0.85 eV below r²SCAN's, and its conduction-band bottom 0.33 eV above r²SCAN's, whose gap is 2.61 eV with the supercell's settings. These values leave out spin–orbit coupling, which hardly changes the ground state's gap. Unless it is said below, a deep level stays put while those edges move, so its depth changes by that edge's shift.", "It isn't known whether the defect can turn negative.", "At a charge of +1, it has 6 O at 2.08 Å, where Sc had 6 O at 2.08 Å. At a charge of 0 the defect has the localised electron. 32% of its orbital is on one Sb, with 46% in all on six O nearby. The Sb's 6 bonds to O, of 1.97 to 2.01 Å, lengthen by between 0.06 and 0.18 Å.", "These energies put the crystal 36 meV per atom above its competing phases of other formulas, so it is taken as level with them, which narrows the chemical potentials' range or fixes them.", "The following capture's numbers are only for information, and aren't settled, since the energy of one of its two charges isn't. At a charge of 0 the defect can capture a hole from the valence-band top, which frees 3.44 eV. The atoms then move, by 1.7 amu^½ Å in mass-weighted distance, and give 1.27 eV to phonons, so the emission peaks at 2.18 eV. Of that relaxation, 0.30 eV is the correction for the cell's size, mostly for the ions' polarisation beyond it. The motion and its forces are only those within the cell. By the forces that set off that motion, the phonons' mean energy is 72 meV, and so the Huang–Rhys factor is 18. That makes the band 0.71 eV wide at half its height in the cold, and 0.76 eV at 300 K. The two states' parabolas cross 0.93 eV up, which is the classical barrier to capture without light. Any error in HSE06's gap passes into these energies.", "At a charge of 0 the electron is loosely trapped. In our tests such ones came out up to 1.1 eV deeper than in HSE06, so that charge's energy and levels aren't settled.", "These numbers aren't settled, and are only for information. With the Fermi level at the valence-band top, the formation energy came out at 1.51 eV at a charge of 0. A localised carrier's energy is from an orbital of the distorted cell without it, and moves with its band edge from r²SCAN to HSE06. Counted from the valence-band top, the runs put the level (+1/0) at 3.44 eV.", "O₂ is taken as no richer than at 1000 K and 1 bar, and all else is at 0 K. With the Fermi level less than 1.93 eV above the valence-band top its energy is below zero, so it would form until it had pushed the Fermi level back.", "Only the nearest neighbours are listed, so longer bonds may be left out. HSE06 often makes so wide a gap too narrow, by a few tenths of an eV or, in the widest, by over 2 eV, so levels may lie further from one edge or both than is given, and one just inside the true gap may be missed. The edges' error also passes into the formation energies of charged states, and of those with a shallow or localised carrier.", "The remaining notes are on the crystal's structure and ground state.", "The crystal lies 48 meV per atom above another structure of this formula, one from our own calculations in space group P321."], "on_the_method": {"known_error": "Twenty donors' levels were 0.15 eV from measured ones on average, but the seven deeper than 0.1 eV were 0.4 off and the worst 1.4; formation energies were 0.5 eV off for Schottky and Frenkel pairs, nearly all in halides, and a like calculation of neutral oxygen vacancies was 0.8 eV off."}}, "run_times": {"this_property": ["Our DFT code, r²SCAN single point (18 atoms, 75 k-points): 6 s on 4 vCPUs (AMD EPYC).", "Our DFT code, HSE06 single point (18 atoms, 75 k-points): 30 s on 16 vCPUs (AMD EPYC).", "Our DFT code, r²SCAN single point with band energies (18 atoms, 128 k-points, bands at 4 k-points): 9 s on 4 vCPUs (AMD EPYC).", "Our DFT code, r²SCAN DFPT Γ-point phonons, permittivity and Born charges with their ground state (18 atoms, 64 k-points, further k-points of its own for the field's response): 41 s on 16 vCPUs (AMD EPYC).", "pydefect, finite-size charge corrections, 17 runs: 2 to 3 s each on 4 vCPUs (Intel Xeon), summing to 36 s.", "Its runs, timed or not, include those on the perfect crystal, and any on an element, but not those behind its hull of competing phases."]}}